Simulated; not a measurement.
{"formula": "KCuO2", "space_group": "Cmcm", "property": "band gap under pressure", "method": {"name": "r²SCAN, from cells of slightly less and more volume with the shape and atoms relaxed, at 0 K", "program": "dft", "known_error": "In our tests of r²SCAN on nine mostly stiff crystals without moments, the gap's dE/d ln V was on average 1.0 eV from the measured one and its dE/dP 7 meV per GPa, though a soft crystal's error per GPa can be many times that."}, "notes": ["The remaining notes are on the crystal's structure and ground state.", "In our tests on oxides and fluorides of Cu or Ag that is beyond divalent, the gap in r²SCAN was typically 45 to 65% narrower than HSE06's, which may itself be too wide."], "caution": "Some of these results are doubtful; see the notes after them.", "structure": {"cell": {"a": 4.419, "b": 11.592, "c": 5.393}, "sites": [["K", "4c", 0, 0.1981, 0.25], ["Cu", "4c", 0, 0.4977, 0.25], ["O", "8f", 0, 0.3949, -0.0044]], "relaxed_in": "r²SCAN", "starting_structure": "a measured one from the Crystallography Open Database"}, "values": {"gap_slope_with_pressure_meV_per_GPa": 3.1, "gap_slope_with_log_volume_eV": -0.09, "least_direct_gap_slope_with_log_volume_eV": -0.1, "hydrostatic_bulk_modulus_GPa": 28.3}, "ground_state": {"method": "r²SCAN", "program": "dft", "energy_above_hull_meV_per_atom": 0, "band_gap_eV": 1.27, "magnetic_order": "none"}, "notes_on_the_results": {"notes": ["With 2% less and more volume (steps of 0.02 in ln V), and the shape and atoms relaxed, the pressure changes by +0.58 and −0.55 GPa, which is a bulk modulus of 28.3 GPa. Each 1% of volume changes a by 0.96%, b by −0.02% and c by 0.06%.", "The r²SCAN gap changes by +1 meV when squeezed and by −2 meV when stretched, so dE/d ln V is −0.09 eV and dE/dP is 3.1 meV per GPa.", "The least direct gap changes by +2 meV when squeezed and by −2 meV when stretched, so its dE/d ln V is −0.10 eV and its dE/dP is 3.6 meV per GPa.", "A slope of under 1 eV in the volume is within the method's error, so even its sign is unsure.", "The remaining notes are on the crystal's structure and ground state.", "Learned potentials relaxed some other structures of this formula and put them higher, and DFT didn't calculate them, so one may still be lower."]}, "run_times": {"this_property": ["r²SCAN relaxation in a fixed cell, 8 runs (8 atoms, 320 k-points): from 7 s (1 step) to 17 s (4 steps) on 16 vCPUs, summing to 82 s.", "r²SCAN single point with band energies, 3 runs (8 atoms, 72 k-points, bands at 51 k-points): 10 to 15 s each on 4 vCPUs (AMD EPYC), summing to 36 s.", "Together these used 24 vCPU-minutes."]}}